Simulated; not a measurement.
{"formula": "NbBr5", "space_group": "P-1", "property": "relaxed structure and ground state", "method": {"name": "BLYP", "program": "dft", "in_general": "The crystal is relaxed with density functional theory in a plane-wave PAW code, using BLYP, a GGA functional, with spin. DFT starts from a learned potential's guess (PET-MAD or PET-OMat) where that lies near the starting structure, and from the starting structure too where the guess goes far. A few collinear magnetic orders are tried wherever a moment survives, and the relaxation keeps the starting symmetry unless such an order lowers it. All this is at 0 K, for perfectly ordered crystals, without zero-point energy, spin–orbit coupling, a Hubbard U or long-range dispersion forces."}, "caution": "Some of these results are doubtful; see the notes after them.", "structure": {"cell": {"a": 11.786, "b": 12.591, "c": 15.083, "alpha": 113.82, "beta": 88.8, "gamma": 116.84}, "sites": [["Nb", "2i", 0.0769, 0.141, 0.156], ["Br", "2i", 0.0243, 0.871, 0.701], ["Br", "2i", 0.0381, 0.749, 0.8782], ["Br", "2i", 0.1394, 0.0993, 0.9692], ["Br", "2i", 0.1761, 0.0022, 0.1585], ["Br", "2i", 0.285, 0.3495, 0.2307]], "relaxed_in": "BLYP", "starting_structure": "a measured one from the Crystallography Open Database", "before_relaxation": {"space_group": "P-1", "cell": {"a": 6.461, "b": 7.031, "c": 9.584, "alpha": 108.84, "beta": 90.89, "gamma": 116.16}, "sites": [["Nb", "2i", 0.1066, 0.2225, 0.2237], ["Br", "2i", 0.0778, 0.815, 0.5637], ["Br", "2i", 0.1233, 0.6183, 0.8526], ["Br", "2i", 0.2479, 0.1873, 0.9552], ["Br", "2i", 0.3074, 0.0057, 0.2482], ["Br", "2i", 0.4542, 0.5844, 0.3336]]}}, "values": {"volume_Å3_per_atom": 149.24, "density_g_per_cm3": 0.91, "formation_energy_eV_per_atom": -0.985, "band_gap_eV": 1.64, "least_direct_gap_eV": 1.64, "magnetic_order": "none"}, "measured": ["The calculation began from the structure of COD 8102968 (Tragl and Meyer, Zeitschrift für Kristallographie - New Crystal Structures 222, 161, 2007)."], "notes_on_the_results": {"notes": ["Relaxed NbBr₅: space group P-1, 12 atoms in the primitive cell, 149.24 Å³ per atom, 0.91 g/cm³", "Neighbours: Nb has 6 Br (2 at 2.47, 2 at 2.51 and 2 at 2.80 Å) [NbBr₆ octahedron, uneven bonds, angles 77 to 104°]. Br1 has 1 Nb at 2.47 Å. Br2 has 1 Nb at 2.51 Å. Br3 has 2 Nb at 2.80 Å (103° apart). Br4 has 1 Nb at 2.51 Å. Br5 has 1 Nb at 2.47 Å.", "The strongest bonds, judged by their lengths, form separate Nb₂Br₁₀ groups.", "DFT ends in this structure from a learned potential's guess, which lay near the starting structure.", "Formation energy: −0.985 eV per atom, from bcc Nb (space group Im-3m) and solid Br₂ (space group Cmce).", "Magnetism: no moments survive from a start with parallel spins.", "Band gap (BLYP): 1.64 eV, direct, at the zone-boundary point k = (0, 0.5, 0). The valence bands are as high at the zone-boundary point k = (0.5, −0.5, 0.5), to within 0.01 eV. Here k is in the reciprocal axes of the conventional cell."], "on_the_method": {"caveats": ["Its layers, chains or molecules are all but unbound in this functional, so its volume probably depends on where the relaxation stopped."]}}, "run_times": {"this_calculation": ["BLYP single point (12 atoms, 24 k-points, spin-polarised): 13 s on 4 vCPUs (AMD EPYC).", "BLYP relaxation (12 atoms, 24 k-points, 26 steps): 3.0 min on 4 vCPUs (AMD EPYC).", "BLYP relaxation, 2 runs (12 atoms, 2 steps): 5 s (8 k-points) and 8 s (36 k-points) on 16 vCPUs (AMD EPYC).", "BLYP single point with band energies, 2 runs (12 atoms, 8 k-points): 11 s (bands at 37 k-points) and 13 s (bands at 54 k-points) on 16 vCPUs (AMD EPYC).", "Together these used 23 vCPU-minutes."]}}